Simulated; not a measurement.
{"formula": "ThFe2Al10", "space_group": "Cmcm", "property": "surface energy and work function", "of": {"face": "(1 1 1)", "terminations": ["Al, with Al at 0.09 Å and Al at 0.60 Å beneath it as cut", "2 Al, with 2 Al at 0.20 Å and ThAl at 0.78 Å beneath it as cut"]}, "method": {"name": "r²SCAN on a slab", "program": "dft"}, "notes": ["The cut breaks 31.6 Al–Al (2.58 to 3.01 Å), 13.2 Fe–Al (2.53 to 2.72 Å), 10.5 Th–Al (3.13 to 3.60 Å) and 2.6 Th–Fe (3.41 Å) bonds per nm², for the two new faces together.", "The slab's two sides differ, so its energy and stress are their means, and any pair of numbers is in the order of the terminations.", "The slab is bare and stoichiometric. A learned potential (PET-OMat) chose its cut and starting positions, from which r²SCAN relaxed it, with its middle held.", "The values leave out spin–orbit coupling.", "The remaining notes are on the crystal's structure and ground state.", "r²SCAN can give a metal moments that are too large, or that the real one lacks, and can choose the wrong order."], "caution": "Some of these results are doubtful; see the notes after them.", "structure": {"cell": {"a": 8.911, "b": 10.208, "c": 8.983}, "sites": [["Th", "4c", 0, 0.125, 0.25], ["Fe", "8d", 0.25, 0.25, 0], ["Al", "8e", 0.2283, 0, 0], ["Al", "8f", 0, 0.162, 0.5996], ["Al", "8f", 0, 0.3771, 0.0506], ["Al", "8g", 0.1484, 0.6291, 0.25], ["Al", "8g", 0.2303, 0.3628, 0.25]], "relaxed_in": "r²SCAN", "starting_structure": "a calculated one from the Materials Project", "slab": {"atoms": 52, "thickness_A": 10.8, "surface_cell": {"a": 6.78, "b": 11.25, "gamma": 85.3}}}, "values": {"mean_surface_energy_J_per_m2": null, "work_function_eV": null}, "ground_state": {"method": "r²SCAN", "program": "dft", "energy_above_hull_meV_per_atom": 0, "magnetic_order": "antiferromagnetic"}, "notes_on_the_results": {"notes": ["The slab, or the cell that it's set against, may not have kept the crystal's state of spins and orbitals. So its figures are unreliable, and none is given as a value."], "on_the_method": {"known_error": "None applies, since it gives no value."}}, "run_times": {"this_property": ["The learned potential PET-OMat, first guess at the structure, which DFT may not use (26 atoms): 8 s on 4 vCPUs (AMD EPYC).", "The learned potential PET-OMat, screening and relaxations of candidate slabs, 5 runs: from 33 s (at most 96 atoms, 1 face) to 2.0 min (at most 96 atoms, 8 faces) on 16 vCPUs, summing to 5.6 min.", "r²SCAN relaxation in a fixed cell, 5 runs (52 atoms, spin-polarised, cell with vacuum): from 3.5 min (36 k-points, 5 steps) to 11 min (24 k-points, 5 steps) on 16 vCPUs, summing to 27 min.", "r²SCAN single point, 8 runs (spin-polarised): from 2.0 min (26 atoms, 8×8×8 k-mesh) to 4.5 min (52 atoms, 40 k-points, cell with vacuum) on 16 vCPUs, summing to 26 min.", "Together these used 16 vCPU-hours.", "These runs were for 5 cuts of its faces together."]}}